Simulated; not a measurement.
{"material": "amorphous Ge₅₀Si₅₀ oxide", "nominal_atomic_percent": {"Ge": 16.67, "O": 66.67, "Si": 16.67}, "how_its_cells_were_made": "The learned potential PET-MAD-S 1.6 cooled 6 melts of about 102 atoms (starting temperature 3800 to 4300 K) at 84 to 94 K/ps, with its pressure corrected to DFT's, to 45% of their starting temperature, and then to 300 K in a few ps. VASP, in r²SCAN+rVV10 without spin, then relaxed each glass's atoms and volume at 0 K. Springs kept the hot anions from pairing. So fast a quench leaves more disorder than a real glass has, and the composition may really crystallise or unmix.", "cell": "Number 1 of 6. One cell's values scatter about the glass's.", "atoms_in_the_cell": {"Ge": 17, "O": 68, "Si": 17}, "structure": {"method": "A learned potential's quench, last relaxed in r²SCAN+rVV10 by our DFT code.", "cubic_cell_side_angstrom": 11.656, "positions_angstrom": {"Ge": [[4.18, 0.28, 4.8], [7.75, 3.51, 11.17], [7.99, 5.8, 1.59], [0.98, 0.16, 0.57], [5.93, 6.73, 3.85], [8.12, 7.18, 6.25], [8.94, 8.3, 11.18], [9.48, 3.17, 8.71], [2.81, 2.51, 3.27], [8.62, 9.72, 8.2], [1.58, 0.5, 9.08], [2.44, 3.54, 9.72], [0.05, 7.55, 10.04], [10.73, 5.9, 7.4], [6.42, 9.84, 0.47], [6.89, 4.24, 7.16], [10.34, 4.74, 3.39]], "O": [[9.31, 3.68, 10.37], [10.7, 8.34, 11.24], [3.08, 4.97, 6.51], [7.87, 3.11, 8.06], [2.99, 9.25, 7.3], [1.13, 2.78, 2.99], [0.54, 0.32, 7.7], [1.83, 8.4, 0.58], [2.57, 6.11, 4.19], [9.99, 10.67, 7.66], [2.35, 2.05, 8.86], [5.74, 8.42, 11.39], [5.88, 9.95, 2.11], [0.71, 11.63, 10.51], [8.19, 1.62, 4.61], [1.78, 6.0, 1.7], [5.87, 11.26, 11.32], [3.64, 8.61, 9.8], [10.64, 6.69, 8.96], [9.1, 5.88, 2.93], [2.7, 6.83, 8.23], [10.6, 3.65, 2.04], [7.32, 7.31, 4.72], [8.43, 6.75, 0.18], [3.0, 11.17, 8.93], [8.62, 8.53, 9.47], [11.49, 1.36, 1.06], [0.67, 6.03, 6.73], [1.04, 8.68, 9.12], [4.75, 7.94, 3.49], [1.48, 4.55, 8.68], [1.12, 6.39, 10.82], [2.92, 0.84, 3.76], [3.22, 9.73, 2.36], [10.28, 1.3, 6.14], [9.93, 3.67, 4.75], [2.1, 3.05, 11.37], [3.71, 2.87, 1.84], [4.58, 1.94, 11.23], [1.2, 8.14, 3.09], [6.54, 4.47, 10.4], [9.81, 6.72, 6.16], [7.89, 4.13, 1.12], [5.07, 5.59, 4.84], [3.7, 6.71, 11.65], [7.5, 5.87, 7.23], [2.62, 0.71, 0.8], [6.43, 6.25, 2.25], [5.39, 4.4, 7.99], [10.1, 1.54, 8.72], [10.58, 1.44, 3.52], [7.24, 1.85, 11.25], [7.59, 11.0, 8.76], [3.43, 3.55, 4.48], [0.77, 10.47, 1.66], [0.04, 5.76, 3.73], [5.52, 1.36, 4.51], [10.39, 4.21, 7.66], [4.73, 10.34, 4.43], [5.32, 6.57, 9.59], [5.28, 10.58, 7.72], [6.79, 0.86, 6.72], [3.89, 4.41, 10.04], [3.44, 0.16, 6.38], [5.78, 1.13, 9.14], [6.63, 3.4, 5.68], [7.99, 8.81, 6.86], [8.16, 9.6, 0.42]], "Si": [[2.57, 8.38, 8.6], [3.26, 2.16, 0.46], [11.38, 2.27, 2.38], [10.6, 0.53, 7.54], [2.13, 6.82, 0.36], [2.0, 5.57, 7.52], [5.3, 4.96, 9.51], [4.65, 9.49, 3.06], [6.35, 0.08, 8.06], [1.36, 6.51, 3.2], [3.68, 10.71, 7.54], [1.74, 9.21, 1.98], [9.75, 2.02, 4.78], [3.53, 5.08, 4.97], [6.79, 1.8, 5.4], [5.88, 1.12, 10.76], [4.6, 7.6, 10.61]]}}, "density": {"method": "The volume that VASP's r²SCAN+rVV10 gave after the learned potential's quench.", "known_error": "It was 4% from the measured density (root mean square) in 45 oxide glasses and dense films.", "g_per_cm3": 2.94}, "thermal_conductivity": {"method": "Calculated by the harmonic theory of Allen and Feldman, in r²SCAN+rVV10 without spin, by our plane-wave PAW DFT code. That relaxed the cell's atoms again at its volume, to 0.003 eV/Å, and found its force constants by perturbation theory, at 500 eV and Γ. They were interpolated to 4×4×4 wavevectors, with the long-ranged forces of the Born charges. A mode's diffusivity sums its couplings to the others by the heat flux, and we gave that sum's delta function a Gaussian's standard deviation of 1.3 meV, which is four spacings of the lower half of the modes. The modes have Bose–Einstein statistics, and the structure is frozen at every temperature. Anharmonicity, the long free paths of sound waves, any electrons' heat and a film's interfaces are left out.", "known_error": "It usually reads low, and it failed its check on films. For about 55 bulk oxide glasses at room temperature, it gave a median 0.8 of the measured value, and 0.65 to 1.1 for eight in ten. About a quarter of those were measured as diffusivities, which we multiplied by our own heat capacities. For 19 oxide and nitride films the median was 0.8 too, but that range was 0.5 to 1.6, and it predicted the changes between one laboratory's films no better than assuming none. In–Zn and In–Ga–Zn oxides read 0.45 to 0.75, and no oxide of Hf or Zr could be checked. Other temperatures are nearly unchecked, and the cold values can be much lower still, as Si₃N₄'s was at 100 K.", "at_300_k_w_per_m_k": 0.727, "along_x_y_and_z_at_300_k_w_per_m_k": [0.715, 0.773, 0.692], "by_temperature_w_per_m_k": {"100 K": 0.446, "150 K": 0.568, "200 K": 0.641, "250 K": 0.69, "300 K": 0.727, "400 K": 0.776, "500 K": 0.808, "600 K": 0.829}}, "dielectric_response": {"method": "Perturbation theory in r²SCAN+rVV10 by our DFT code, on a shifted 2×2×2 mesh, with the ions' part from the harmonic modes at Γ. One soft mode can dominate that part in a cell.", "known_error": "These weren't themselves checked against measurements. In 356 oxide cells both constants were a median 2% above those of a method in VASP, whose static constant erred by about 25% against measured oxides. That one was 1.6 to 1.8 times too high for five of nine films with much La or Zr, and only 0.4 to 0.6 of the four highest measured constants, those of Nb₂O₅, SrTa₂O₆, LaLuO₃ and a bismuth borate.", "electronic_dielectric_constant": 2.36, "static_dielectric_constant": 4.54, "mean_born_charges_e": {"Ge": 3.26, "O": -1.63, "Si": 3.27}}, "run_times": ["r²SCAN+rVV10 relaxation, perturbation theory with a field and Allen–Feldman sums in our DFT code (102 atoms): 703 s on 16 vCPUs (AMD EPYC)."]}